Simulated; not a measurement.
{"formula": "Ba2RuIrO6", "space_group": "R-3m", "property": "band gap and magnetic moments under pressure", "method": {"name": "r²SCAN, from cells of slightly less and more volume with the shape and atoms relaxed, at 0 K", "program": "dft", "known_error": "In our tests of r²SCAN on nine mostly stiff crystals without moments, the gap's dE/d ln V was on average 1.0 eV from the measured one and its dE/dP 7 meV per GPa, though a soft crystal's error per GPa can be many times that, and those tests say nothing of a magnet's slopes."}, "notes": ["The slopes leave out spin–orbit coupling, which can change them.", "The remaining notes are on the crystal's structure and ground state.", "The magnetic orders were compared without spin–orbit coupling, which is strong on Ru, and can change which is lowest.", "r²SCAN can choose the wrong magnetic order, or give one to a crystal that really has none."], "caution": "Some of these results are doubtful; see the notes after them.", "values": {"gap_slope_with_pressure_meV_per_GPa": -32.3, "gap_slope_with_log_volume_eV": 3.86, "least_direct_gap_slope_with_log_volume_eV": 0.73, "log_moment_slope_with_log_volume": 1.19, "hydrostatic_bulk_modulus_GPa": 119}, "structure": {"cell": {"a": 5.745, "c": 28.888}, "sites": [["Ba", "6c", 0, 0, 0.1252], ["Ba", "6c", 0, 0, 0.2887], ["Ru", "6c", 0, 0, 0.4097], ["Ir", "3a", 0, 0, 0], ["Ir", "3b", 0, 0, 0.5], ["O", "18h", 0.1544, 0.8456, 0.4539], ["O", "18h", 0.1648, 0.8352, 0.0401]], "relaxed_in": "r²SCAN", "starting_structure": "a calculated one from the Alexandria database"}, "ground_state": {"method": "r²SCAN", "program": "dft", "energy_above_hull_meV_per_atom": 7, "band_gap_eV": 0.48, "band_gap_with_spin_orbit_eV": 0.4, "magnetic_order": "antiferromagnetic", "kind_of_order_is_decided_in_this_method": false}, "notes_on_the_results": {"notes": ["With 2% less and more volume (steps of 0.02 in ln V), and the shape and atoms relaxed, in the same magnetic order, the pressure changes by +2.54 and −2.24 GPa, which is a bulk modulus of 119 GPa. Each 1% of volume changes a by 0.30% and c by 0.40%.", "The r²SCAN gap changes by −79 meV when squeezed and by +75 meV when stretched, so dE/d ln V is 3.86 eV and dE/dP is −32.3 meV per GPa.", "The least direct gap changes by −14 meV when squeezed and by +15 meV when stretched, so its dE/d ln V is 0.73 eV and its dE/dP is −6.1 meV per GPa.", "The integral of the spin density's size, which is 0.25 μB per atom, changes by −2.52% when squeezed and by +2.24% when stretched, so d ln m/d ln V is 1.19.", "Its elastic constants didn't settle whether the structure is mechanically stable, and these results are for it with its symmetry kept.", "A slope of under 1 eV in the volume is within the method's error, so even its sign is unsure.", "The remaining notes are on the crystal's structure and ground state.", "The magnetic order is undecided, since a last start reached a state below the one that is given, and no other orders were tried there.", "Relaxed from bonds that are long and short in turn from ion to ion, which the starting structure's symmetry forbids, the crystal reaches a state with opposed spins that lies 23 meV per Ru below the state that is given, with a gap of about 0.6 eV. That shifts atoms by up to 0.30 Å, and the gain includes any tilts or other moves that come with it. So it would distort, and the values are the undistorted crystal's.", "Without a U, the gap in r²SCAN of a compound with moments on an open d shell can be several times too narrow."]}, "run_times": {"this_property": ["r²SCAN relaxation in a fixed cell, 5 runs (20 atoms, 196 k-points, spin-polarised): from 28 s (3 steps) to 75 s (5 steps) on 16 vCPUs (AMD EPYC), summing to 4.4 min.", "r²SCAN single point with band energies, 3 runs (20 atoms, 196 k-points, spin-polarised): from 22 s (bands at 23 k-points) to 25 s (bands at 24 k-points) on 16 vCPUs (AMD EPYC), summing to 70 s.", "Together these used 90 vCPU-minutes."]}}